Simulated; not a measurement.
{"formula": "Ir2CoGa", "space_group": "Fm-3m", "property": "magnetic moments under pressure", "method": {"name": "r²SCAN, from cells of slightly less and more volume with the shape and atoms relaxed, at 0 K", "program": "dft", "known_error": "In our tests of r²SCAN on three strongly magnetic metals, the net moment's fall with pressure was within 12% of the measured one in two of them, but three times too small in YFe₂, and in 29 crystals whose d ln m/d ln V was 1 or more, another meta-GGA found no magnetic order in half, and typically differed by a factor of two in the rest."}, "notes": ["The values leave out spin–orbit coupling.", "The remaining notes are on the crystal's structure and ground state.", "r²SCAN puts the magnetic metals Cr, Fe and Co too low in energy beside many of their compounds, so one that has been made can seem unstable, most of all where that element is among its competing phases.", "r²SCAN can give a metal moments that are too large, or that the real one lacks, and can choose the wrong order."], "caution": "Some of these results are doubtful; see the notes after them.", "values": {"log_moment_slope_with_log_volume": 0.7, "hydrostatic_bulk_modulus_GPa": 256}, "structure": {"cell": {"a": 5.974}, "sites": [["Ir", "8c", 0.25, 0.25, 0.25], ["Co", "4a", 0, 0, 0], ["Ga", "4b", 0.5, 0.5, 0.5]], "relaxed_in": "r²SCAN", "starting_structure": "a calculated one from the Alexandria database"}, "ground_state": {"method": "r²SCAN", "program": "dft", "energy_above_hull_meV_per_atom": 33, "magnetic_order": "ferromagnetic"}, "notes_on_the_results": {"notes": ["With 2% less and more volume (steps of 0.02 in ln V), and the shape and atoms relaxed, in the same magnetic order, the pressure changes by +5.37 and −4.88 GPa, which is a bulk modulus of 256 GPa.", "The integral of the spin density's size, which is 0.74 μB per atom, changes by −1.49% when squeezed and by +1.33% when stretched, so d ln m/d ln V is 0.70. The net moment changes by −0.033 and +0.028 μB per formula unit.", "Its elastic constants didn't settle whether the structure is mechanically stable, and these results are for it with its symmetry kept."]}, "run_times": {"this_property": ["r²SCAN relaxation in a fixed cell, 3 runs (4 atoms, 16×16×16 k-mesh, spin-polarised, 1 step): 4 to 8 s each on 16 vCPUs, summing to 17 s."]}}